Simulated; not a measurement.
{"formula": "Ba2Sn2Sb2As", "space_group": "C2/m", "property": "electric field gradients and quadrupole couplings", "method": {"name": "r²SCAN+rVV10", "program": "dft", "known_error": "In our tests on 74 crystals, 83 quadrupole couplings of various elements lay typically 10% from the measured ones, and within 25% four times in five, though small ones can be far off."}, "notes": ["The gradients are for atoms at rest. Vzz is the tensor's principal value of largest size. A coupling is the size of eQVzz/h, for the isotope's tabulated quadrupole moment Q (Stone, IAEA, INDC(NDS)-0833, 2021).", "Spin–orbit coupling is left out, which can move the gradients at and beside Sn and Sb. In our tests it moved some heavy elements' by next to nothing, and Bi's in Bi₂Se₃ by over half."], "caution": "Some of these results are doubtful; see the notes after them.", "values": {"sites": {"Ba": {"Vzz_1e21_V_per_m2": -3.75, "asymmetry": 0.05, "isotope": "137Ba", "quadrupole_coupling_size_MHz": 21.4, "highest_NQR_line_MHz": 10.7}, "Sn": {"Vzz_1e21_V_per_m2": 5.81, "asymmetry": 0.23}, "Sb": {"Vzz_1e21_V_per_m2": -21.4, "asymmetry": 0.35, "isotope": "121Sb", "quadrupole_coupling_size_MHz": 281, "highest_NQR_line_MHz": 82.4}, "As": {"Vzz_1e21_V_per_m2": 26.4, "asymmetry": 0.14, "Vzz_axis": "towards a neighbouring Sn", "isotope": "75As", "quadrupole_coupling_size_MHz": 199, "highest_NQR_line_MHz": 99.6}}}, "structure": {"cell": {"a": 13.2, "b": 4.241, "c": 9.568, "beta": 118.53}, "sites": [["Ba", "4i", 0.4537, 0, 0.7112], ["Sn", "4i", 0.2303, 0, 0.1198], ["Sb", "4i", 0.1661, 0, 0.647], ["As", "2a", 0, 0, 0]], "relaxed_in": "r²SCAN+rVV10", "starting_structure": "a calculated one from the Alexandria database"}, "ground_state": {"method": "r²SCAN+rVV10", "program": "dft", "energy_above_hull_meV_per_atom": 68, "magnetic_order": "none"}, "notes_on_the_results": {"notes": ["By Löwdin's projections, As's p orbital along the axis of Vzz holds 1.02 electrons, and the two across it 1.43 each on average. These counts move charge from anions to cations, so they compare only between sites with like neighbours, and to about 0.03 electron. In our tests such counts followed large changes of a gradient, but not always those of about 10%.", "At Ba, Sn and Sb, a coarser mesh of k-points may change the gradient by up to a quarter, or by 0.04 × 10²¹ V/m² where it is small.", "The remaining notes are on the crystal's structure and ground state.", "The crystal's relaxation moved far from the starting structure."]}, "run_times": {"this_property": ["r²SCAN+rVV10 single point with electric field gradients, 2 runs (7 atoms): 21 s (800 k-points) and 34 s (1,701 k-points) on 16 vCPUs (AMD EPYC).", "r²SCAN+rVV10 single point (7 atoms, 432 k-points): 18 s on 16 vCPUs (AMD EPYC).", "Together these used 19 vCPU-minutes."]}}